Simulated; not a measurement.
{"formula": "EuAgTiO4", "space_group": "Pbcm", "property": "relaxed structure and formation energy", "method": {"name": "r²SCAN", "program": "dft", "known_error": "On oxides and halides in our tests, it missed measured formation enthalpies by 0.07 eV per atom and volumes by 1% on average. Its competing phases and elements may have used any of our builds. Put on one zero, their energies agreed within 0.13 meV per atom in nine of ten, but about one magnetic run in fifty ended in another state."}, "notes": ["DFT took every step of the relaxation. No distortion of lower symmetry was looked for, except any that an order of spins or orbitals brings, so the crystal may be unstable against one.", "The hull is built from a list of measured and predicted phases of these elements, in the same method. Most of those were relaxed by a learned potential and then loosely by DFT, which in a few left the potential's cell as it was.", "In our tests the cohesive energies of 22 transition metals missed by 0.4 eV per atom on average, and a compound carries its elements' errors in proportion.", "A label such as O1 counts that element's sites, in the structure's order.", "Our list of phases has no other structure of this formula, so none was compared.", "r²SCAN can make the volume of a compound of divalent Eu 5% too small. It also binds trivalent Eu too weakly, by about 0.6 eV for each Eu atom beyond its usual error, in our test against measurement.", "r²SCAN can choose the wrong magnetic order in a metal."], "caution": "Some of these results are doubtful; see the notes after them.", "structure": {"cell": {"a": 12.95, "b": 5.312, "c": 5.226}, "sites": [["Ag", "4d", 0.0774, -0.0051, 0.25], ["Eu", "4d", 0.3944, -0.0197, 0.25], ["Ti", "4d", 0.2361, 0.4917, 0.25], ["O", "4c", 0.2837, 0.25, 0], ["O", "4c", 0.7372, 0.25, 0], ["O", "4d", 0.1, 0.4618, 0.25], ["O", "4d", 0.4323, 0.5499, 0.25]], "relaxed_in": "r²SCAN", "before_relaxation": {"source": "a measured one from the Crystallography Open Database", "space_group": "Pbcm", "cell": {"a": 12.828, "b": 5.281, "c": 5.282}, "sites": [["Ag", "4d", 0.0809, 0.0254, 0.25], ["Eu", "4d", 0.394, 0.0094, 0.25], ["Ti", "4d", 0.2338, 0.5104, 0.25], ["O", "4c", 0.2717, 0.25, 0], ["O", "4c", 0.7345, 0.25, 0], ["O", "4d", 0.1014, 0.507, 0.25], ["O", "4d", 0.425, 0.5266, 0.25]]}}, "values": {"formation_energy_eV_per_atom": -2.567, "energy_above_hull_meV_per_atom": 92, "cohesive_energy_eV_per_atom": 5.58, "band_gap_eV": 0.0, "states_at_fermi_level_per_eV_per_atom": 0.04, "unenhanced_sommerfeld_coefficient_mJ_per_K2_per_mol_of_atoms": 0.1, "density_g_per_cm3": 6.87, "volume_Å3_per_atom": 12.84, "magnetic_order": "ferromagnetic", "kind_of_order_is_decided_in_this_method": false, "net_moment_μB_per_formula_unit": 6.0, "dimensions_of_bonding": 3, "is_polar": false, "nearest_neighbours_Å": {"Ti–O": 1.77, "Eu–O": 2.27, "Ag–O": 2.3}, "neighbours": {"Ag": "5 O at 2.30 to 2.85 Å [2 more O at 3.03 Å]", "Eu": "9 O (8 at 2.27 to 2.66 and 1 at 3.07 Å)", "Ti": "6 O (1 at 1.77, 4 at 1.93 and 1 at 2.56 Å)", "O1 and O2": "2 Ti at 1.93 Å (143 to 159° apart) and 2 Eu at 2.41 to 2.47 Å", "O3": "1 Ti at 1.77 Å and 5 Ag at 2.30 to 2.85 Å", "O4": "5 Eu (2 at 2.27 to 2.34, 2 at 2.66 and 1 at 3.07 Å) and 1 Ti at 2.56 Å"}, "shortest_distances_of_other_pairs_Å": {"Ag–Ag": 3.29, "Eu–Ti": 3.31, "Ag–Ti": 3.32, "Eu–Eu": 3.58, "Ti–Ti": 3.66}, "lowest_mixture_of_other_formulas": [{"formula": "Eu2Ti2O7", "space_group": "Fd-3m", "share_of_atoms": 0.786, "formation_energy_eV_per_atom": -3.344, "structure_is_from": "the Materials Project"}, {"formula": "Ag2O", "space_group": "Pn-3m", "share_of_atoms": 0.214, "formation_energy_eV_per_atom": -0.148, "structure_is_from": "the Materials Project"}], "energy_above_that_mixture_meV_per_atom": 92, "lower_form_from_a_second_start": {"space_group": "Pbcm", "cell": {"a": 13.149, "b": 5.46, "c": 5.308}, "sites": [["Ag", "4d", 0.0119, 0.1547, 0.25], ["Eu", "4d", 0.3974, -0.0235, 0.25], ["Ti", "4d", 0.2546, 0.4928, 0.25], ["O", "4c", 0.2974, 0.25, 0], ["O", "4c", 0.7279, 0.25, 0], ["O", "4d", 0.12, 0.4394, 0.25], ["O", "4d", 0.4331, 0.5564, 0.25]]}}, "measured": ["The calculation began from the structure of COD 1509314 (doi:10.1016/0167-2738(95)00184-8).", "Measured: volume 12.78 Å³/atom (diffraction)."], "notes_on_the_results": {"notes": ["The states at the Fermi level are averaged over about 0.1 eV. Its bands overlap so little that this average may be what gives it most of them, so they and the Sommerfeld coefficient are only rough.", "Through its 5 O, Ag shares edges with 8 Ag, and corners with 4 Ag (Ag–O–Ag 164 to 167°) and 5 Ti. Through its 9 O, Eu shares faces with 4 Eu and 4 Ti, edges with 4 Eu, and corners with 4 Eu and 1 Ti. Through its 6 O, Ti shares faces with 4 Eu, and corners with 5 Ag, 1 Eu and 4 Ti (Ti–O–Ti 143 to 159°).", "Started from a learned potential's guess instead, DFT relaxes the crystal into another form, with space group Pbcm and 13.61 Å³ per atom, which is 7 meV per atom lower, and which the energy above the hull doesn't count. That form is ferromagnetic, with moments of up to 5.95 μB within atomic spheres.", "Neighbours in that form: Ag has 2 O at 2.10 and 2.11 Å (167° apart) and 6 Ag (2 at 2.75, 2 at 2.85 and 2 at 3.16 Å). Eu has 8 O at 2.27 to 2.70 Å [1 more O at 3.20 Å]. Ti has 6 O (5 at 1.79 to 1.96 and 1 at 2.37 Å) [TiO₆ octahedron, uneven bonds, angles 77 to 104°]. O1 and O2 have 2 Ti at 1.95 to 1.96 Å (147 to 166° apart) and 2 Eu at 2.39 to 2.45 Å. O3 has 1 Ti at 1.79 Å and 2 Ag at 2.10 and 2.11 Å. O4 has 4 Eu (1 at 2.27, 1 at 2.34 and 2 at 2.70 Å) and 1 Ti at 2.37 Å. The shortest Eu–Ti distance is 3.24 Å, Ag–Ti 3.61 Å, Eu–Eu 3.63 Å and Ti–Ti 3.75 Å.", "The other values and the later notes are of the crystal, and not of that form.", "The formation energy is relative to fcc Ag, distorted bcc Eu (antiferromagnetic in r²SCAN), ω-Ti (lower in r²SCAN than its usual form) and O₂ molecules.", "Its Eu has a moment of about 6 μB, which marks it as trivalent, or nearly so. The real trivalent ion has no moment in its ground state, since its orbital moment, which is left out here, cancels its spin. r²SCAN also puts its one empty majority-spin 4f level at or just above the Fermi level, which closes any real gap or makes it far too narrow.", "The magnetic order is undecided, since the lowest states are too close to rank with confidence.", "Any gap is under 0.05 eV, as the valence and conduction bands touch or nearly do. r²SCAN puts europium's filled 4f states too high, which often closes a gap, and then makes its magnetic order unreliable. In that functional the crystal's electrons nearly fill whole bands, so the real one may well be a semiconductor."]}, "run_times": {"relaxation_and_ground_state": ["The learned potential PET-OMat, first guess at the structure, which DFT may not use (28 atoms): 12 s on 4 vCPUs (Intel Xeon).", "r²SCAN single point, 2 runs (28 atoms, 36 k-points, spin-polarised): 40 to 44 s each on 4 vCPUs (AMD EPYC).", "r²SCAN single point, 40 runs (spin-polarised): from 16 s (28 atoms, 60 k-points, light settings) to 2.2 min (112 atoms, 16 k-points, light settings) on 16 vCPUs (AMD EPYC), summing to 24 min.", "r²SCAN relaxation, 3 runs (28 atoms, spin-polarised, 6 steps): from 36 s (48 k-points) to 57 s (100 k-points) on 16 vCPUs (AMD EPYC), summing to 2.2 min.", "r²SCAN single point with band energies, 3 runs (28 atoms, 240 k-points, spin-polarised): from 45 s (bands at 14 k-points) to 77 s (bands at 143 k-points) on 16 vCPUs (AMD EPYC), summing to 2.9 min.", "Together these used 7.9 vCPU-hours."]}}